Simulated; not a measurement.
{"formula": "Ba3AgTa2O9", "space_group": "C2/m", "property": "magnetic ground state among collinear orders", "method": {"name": "r²SCAN", "program": "dft", "known_error": "On insulators without a U in our tests, it told rightly whether a magnet has a net moment or is an antiferromagnet in 124 of 135, missed measured ordered moments by 0.4 μB on average, and gave an order to 9 of 22 that really have none. Its competing phases and elements may have used any of our builds. Put on one zero, their energies agreed within 0.13 meV per atom in nine of ten, but about one magnetic run in fifty ended in another state."}, "notes": ["The moments are spins alone, and a site's is that within a sphere whose radius is about 0.4 of its atom's shortest bond.", "A label such as O4 counts that element's sites, in the structure's order.", "The values with spin–orbit coupling rest on a further run, with no atom moved and the spins started along c. All the others leave it out."], "caution": "Some of these results are doubtful; see the notes after them.", "values": {"magnetic_order": "antiferromagnetic", "kind_of_order_is_decided_in_this_method": true, "net_moment_μB_per_formula_unit": 0.0, "site_moments_μB": {"Ag": [0.48, -0.48], "O4": [0.04, -0.04], "O3": [0.12, -0.12]}, "with_spin_orbit": {"sizes_of_spin_moments_μB": {"Ag": 0.47}}, "without_it_on_the_same_k_points": {"sizes_of_spin_moments_μB": {"Ag": 0.48}}, "list_of_orders_from_another_structure_or_filling": [{"order": "the ground state's order (spins opposed in all of the Ag–Ag pairs at 5.85 Å and all at 7.28 Å)", "energy_meV_per_magnetic_atom": -7.4}, {"order": "spins opposed in half of the Ag–Ag pairs at 5.85 Å and none at 7.28 Å", "energy_meV_per_magnetic_atom": -7.3}, {"order": "spins opposed in none of the Ag–Ag pairs at 5.85 Å and all at 7.28 Å", "energy_meV_per_magnetic_atom": -5.7}, {"order": "spins opposed in all of the Ag–Ag pairs at 5.85 Å and none at 7.28 Å", "energy_meV_per_magnetic_atom": -3.1}, {"order": "parallel spins", "energy_meV_per_magnetic_atom": 0}]}, "structure": {"cell": {"a": 10.081, "b": 5.922, "c": 7.281, "beta": 92.61}, "sites": [["Ag", "2a", 0, 0, 0], ["Ba", "2c", 0, 0, 0.5], ["Ba", "4i", 0.3351, 0, 0.8398], ["Ta", "4i", 0.3296, 0, 0.3326], ["O", "2d", 0, 0.5, 0.5], ["O", "4f", 0.25, 0.25, 0.5], ["O", "4i", 0.1622, 0, 0.1908], ["O", "8j", 0.0992, 0.2676, 0.8145]], "relaxed_in": "r²SCAN", "starting_structure": "a calculated one from the Alexandria database"}, "ground_state": {"method": "r²SCAN", "program": "dft", "energy_above_hull_meV_per_atom": 22}, "notes_on_the_results": {"notes": ["By their coarse meshes of k-points, the list's energies can be several meV off.", "The runs in the list of orders had another structure, spin state or filling of the orbitals than the ground state, so their energies don't measure the coupling of its spins.", "In a separate calculation of its elastic constants at 0 K, a strain lowered the structure's energy, so it came out mechanically unstable. These values are for it undistorted.", "The crystal's relaxation began in space group P-3m1 with 15 atoms in the primitive cell, and didn't keep that symmetry.", "Spins are opposed in all of the Ag–Ag pairs at 5.85 Å and in none at 5.92 Å.", "This is the lowest state found from 23 collinear starts. The list's distances and energies, per Ag, are from rougher runs with fewer k-points, on one structure close to the final one. With the two compared states relaxed and with the full k-points, this state lies 7.5 meV per Ag below parallel spins.", "The starting structure's symmetry leaves electrons in a partly filled degenerate level, so strains that split it were tried too, and led to this state.", "Parallel spins gain 144 meV per Ag on leaving the crystal's symmetry, under which the electrons share a degenerate level's orbitals equally. That comes from filling some of those orbitals rather than others, together with the distortion, and mostly from the filling if the atoms hardly move. The comparison of the orders allows for it.", "Without a U, the gap in r²SCAN of a compound with moments on an open d shell can be several times too narrow."]}}